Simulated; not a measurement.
{"material": "amorphous Al₄₀Zn₃₇Si₂₃ oxide", "family": "silicate glasses and oxynitrides", "design": {"base": "Al", "second": "Si", "second_percent": 23, "third": "Zn", "third_percent": 37, "fourth": null, "fourth_percent": 0, "nitrogen": 0}, "nominal_atomic_percent": {"Al": 16.46, "O": 58.85, "Si": 9.47, "Zn": 15.23}, "method": "One cell of this glass, which learned potentials quenched from the melt and DFT then relaxed. One cell's values scatter about the glass's. Springs kept the hot anions from pairing. So fast a quench leaves more disorder than a real glass has, and the composition may really crystallise or unmix. VASP then calculated the cells in r²SCAN+rVV10 at one k-point, without spin. A cell counts as relaxed if no force is over 0.15 eV/Å. A learned potential proposes how the ions follow a strain or a field, and directions in which it slides are pinned. That can leave one cell's modulus a fifth too high. The moduli are Voigt's averages, an upper bound. Neighbours are counted within 1.32 times the cation's usual distance to its three nearest anions, and their means are over the cations. The mean bond length averages each kind of bond's median. The formation energy is from the elements' crystals and molecules, whose runs had their own cutoff and k-meshes, with no correction. The electrons' responses are plain r²SCAN's. The spectrum is of independent electrons on a finer mesh, with the empty bands raised by HSE06's shift. Tauc's line is fitted where α is 30,000 to 200,000 per cm, and no gap is given where it ends well below the cells' lowest transitions. The index is at 633 nm, from ε∞ in a finite field, with that spectrum's dispersion.", "check_against_measurements": {"summary": "Against measurements on dense films and bulk glasses of oxides and oxynitrides, this method's mean error, and its root-mean-square error in a change, were: density 1% low and 5% (45 cases); Young's modulus 18% low and 21% (29 cases); index 1% high and 3% (34 cases); dielectric constant κ 3% low and 37% (76 cases); Tauc gap 13% low and 23% (31 cases, and 1 with no value). Over amorphous materials of all sorts, they were 1% high and 2% for 50 bond lengths, and 1% high and 13% for 53 coordination numbers. No formation energy or thermal conductivity was compared.", "properties": {"density": {"bar": "met", "least_change_taken_as_resolved": "12%"}, "Young's modulus": {"bar": "missed, with an error in a change of 21% (23% among films), against a bar of 11% and 64% for predicting no change", "least_change_taken_as_resolved": "26%"}, "refractive index": {"bar": "missed, with an error in a change of 4.1% among films, against a bar of 3.5% and 19% for predicting no change", "least_change_taken_as_resolved": "7%"}, "dielectric constant κ": {"bar": "missed, with an error in a change of 37% (45% among films), against a bar of 15% and 90% for predicting no change", "least_change_taken_as_resolved": "45%"}, "Tauc gap": {"bar": "missed, with an error in a change of 23%, against a bar of 9% and 39% for predicting no change", "least_change_taken_as_resolved": "26%"}, "mean bond length": {"bar": "missed, with an error in a change of 2.7% among films, against a bar of 2% and 22% for predicting no change", "least_change_taken_as_resolved": "4%"}, "mean coordination number": {"bar": "missed, with an error in a change of 13% (15% among films), against a bar of 10% and 69% for predicting no change", "least_change_taken_as_resolved": "17%"}}}, "atoms_in_the_cell": {"Al": 16, "O": 57, "Si": 9, "Zn": 15}, "density_g_per_cm3": 3.66, "youngs_modulus_gpa": 106.261, "mean_coordination": 4.225, "mean_bond_length_angstrom": 1.832, "formation_energy_ev_per_atom": -2.666, "bulk_modulus_gpa": 91.34, "shear_modulus_gpa": 40.679, "failures": [], "structure_from_the_learned_potential": {"cubic_cell_side_angstrom": 10.53, "positions_angstrom": {"Al": [[6.908, 9.49, 1.592], [8.168, 2.183, 2.048], [6.559, 6.303, 2.492], [0.805, 4.021, 6.17], [0.558, 8.876, 4.521], [4.396, 3.267, 9.892], [1.378, 3.078, 8.723], [1.271, 3.939, 3.023], [8.173, 9.238, 4.334], [2.705, 5.768, 9.442], [1.437, 1.369, 0.838], [9.643, 0.854, 10.056], [4.901, 2.838, 2.33], [8.758, 3.058, 7.85], [9.974, 9.193, 1.62], [2.928, 10.188, 5.507]], "O": [[9.725, 9.123, 3.405], [8.356, 2.756, 6.153], [2.436, 8.774, 6.499], [10.206, 8.252, 5.927], [2.913, 6.776, 7.994], [8.443, 0.033, 5.615], [10.244, 6.938, 8.32], [1.705, 7.71, 3.911], [9.743, 9.902, 9.077], [4.326, 9.533, 4.686], [7.339, 7.761, 4.767], [3.574, 5.561, 5.511], [8.602, 1.551, 8.683], [2.05, 8.976, 9.177], [0.137, 0.182, 1.067], [1.354, 10.461, 4.666], [6.153, 7.724, 9.739], [1.354, 4.686, 9.482], [2.983, 0.657, 0.481], [4.885, 3.228, 6.936], [3.953, 3.426, 1.014], [6.154, 7.961, 2.064], [3.187, 2.394, 8.839], [0.755, 3.336, 4.597], [10.486, 3.361, 7.579], [3.352, 1.059, 6.424], [8.639, 6.165, 6.414], [8.966, 1.767, 3.665], [5.636, 10.411, 0.721], [6.594, 2.829, 2.128], [1.314, 2.368, 2.269], [0.666, 5.786, 6.14], [6.23, 5.433, 5.935], [4.388, 1.15, 2.67], [6.451, 5.575, 0.865], [8.246, 1.028, 0.712], [8.16, 5.751, 2.907], [0.206, 5.198, 2.414], [0.657, 8.059, 1.008], [7.142, 10.135, 3.221], [3.032, 6.688, 0.387], [4.659, 3.679, 3.91], [6.558, 7.674, 7.204], [4.274, 4.94, 9.169], [0.619, 1.972, 9.899], [4.458, 8.974, 8.178], [6.002, 2.689, 9.701], [8.4, 8.821, 0.944], [3.608, 9.201, 1.932], [8.945, 3.632, 1.359], [2.264, 3.468, 6.967], [8.32, 4.356, 8.922], [9.257, 6.07, 0.471], [6.833, 10.006, 8.454], [4.979, 6.223, 3.362], [2.602, 5.087, 3.108], [6.517, 1.755, 4.844]], "Si": [[2.966, 8.407, 7.996], [7.177, 6.746, 6.025], [4.161, 0.117, 1.421], [8.104, 1.584, 5.073], [3.956, 5.129, 3.999], [6.021, 8.624, 8.396], [3.523, 2.438, 7.188], [10.066, 6.843, 6.711], [9.214, 5.165, 1.832]], "Zn": [[5.509, 0.352, 4.109], [0.197, 8.39, 9.474], [4.632, 5.217, 7.192], [8.596, 10.354, 7.618], [7.765, 7.162, 0.06], [4.93, 6.437, 0.132], [6.767, 0.972, 9.787], [2.504, 8.637, 0.491], [9.965, 5.255, 9.358], [0.488, 1.477, 3.878], [2.251, 6.909, 5.596], [1.522, 6.716, 2.22], [6.086, 3.534, 5.425], [4.58, 8.215, 3.318], [7.217, 3.956, 10.52]]}}, "structure_relaxed_by_dft": {"cubic_cell_side_angstrom": 10.535, "positions_angstrom": {"Al": [[6.901, 9.489, 1.593], [8.179, 2.183, 2.041], [6.563, 6.305, 2.507], [0.809, 4.022, 6.17], [0.556, 8.874, 4.501], [4.396, 3.277, 9.914], [1.373, 3.086, 8.726], [1.275, 3.94, 3.021], [8.18, 9.239, 4.333], [2.704, 5.775, 9.468], [1.427, 1.37, 0.831], [9.648, 0.856, 10.045], [4.909, 2.835, 2.349], [8.763, 3.071, 7.844], [9.972, 9.198, 1.608], [2.924, 10.191, 5.509]], "O": [[9.725, 9.13, 3.393], [8.385, 2.761, 6.142], [2.433, 8.772, 6.495], [10.213, 8.247, 5.907], [2.92, 6.777, 8.015], [8.454, 0.028, 5.611], [10.254, 6.942, 8.314], [1.711, 7.716, 3.887], [9.757, 9.911, 9.064], [4.326, 9.535, 4.696], [7.346, 7.763, 4.768], [3.571, 5.561, 5.526], [8.609, 1.558, 8.672], [2.053, 8.988, 9.176], [0.134, 0.178, 1.053], [1.355, 10.459, 4.657], [6.142, 7.729, 9.741], [1.357, 4.689, 9.495], [2.976, 0.653, 0.485], [4.888, 3.23, 6.952], [3.959, 3.425, 1.034], [6.151, 7.958, 2.06], [3.189, 2.407, 8.859], [0.764, 3.336, 4.596], [10.49, 3.382, 7.587], [3.347, 1.049, 6.445], [8.645, 6.159, 6.416], [8.972, 1.763, 3.658], [5.635, 10.419, 0.731], [6.601, 2.811, 2.161], [1.306, 2.369, 2.261], [0.674, 5.787, 6.137], [6.227, 5.437, 5.947], [4.384, 1.151, 2.683], [6.456, 5.579, 0.875], [8.262, 1.047, 0.695], [8.171, 5.758, 2.911], [0.217, 5.2, 2.402], [0.65, 8.069, 0.992], [7.145, 10.133, 3.22], [3.018, 6.699, 0.412], [4.662, 3.674, 3.927], [6.585, 7.687, 7.211], [4.275, 4.949, 9.203], [0.615, 1.972, 9.893], [4.464, 8.972, 8.153], [5.997, 2.688, 9.717], [8.395, 8.838, 0.933], [3.607, 9.209, 1.939], [8.944, 3.639, 1.359], [2.259, 3.453, 6.975], [8.316, 4.362, 8.922], [9.263, 6.077, 0.466], [6.837, 10.017, 8.459], [4.99, 6.223, 3.385], [2.611, 5.083, 3.114], [6.519, 1.742, 4.878]], "Si": [[2.966, 8.41, 7.994], [7.183, 6.748, 6.031], [4.16, 0.122, 1.428], [8.116, 1.583, 5.071], [3.96, 5.128, 4.013], [6.025, 8.632, 8.397], [3.527, 2.433, 7.207], [10.075, 6.841, 6.704], [9.226, 5.173, 1.831]], "Zn": [[5.518, 0.345, 4.116], [0.192, 8.391, 9.48], [4.622, 5.225, 7.216], [8.6, 10.36, 7.611], [7.755, 7.164, 0.072], [4.931, 6.465, 0.162], [6.781, 0.976, 9.783], [2.496, 8.677, 0.488], [9.968, 5.259, 9.359], [0.493, 1.474, 3.878], [2.253, 6.919, 5.575], [1.556, 6.71, 2.186], [6.089, 3.533, 5.44], [4.574, 8.211, 3.328], [7.22, 3.964, 10.518]]}}, "run_times": ["melt and quench on the learned potential PET-MAD-S 1.6 (with VASP's single points, to correct its pressure), 4 runs (97 atoms): 2,780 to 3,636 s each on 16 vCPUs (AMD EPYC).", "r²SCAN+rVV10 relaxation in VASP, 6 runs (97 to 100 atoms): 471 to 1,253 s each on 16 vCPUs (AMD EPYC, Intel Xeon).", "r²SCAN response to a field in VASP, 4 runs (97 to 100 atoms): 1,346 to 1,920 s each on 16 vCPUs (AMD EPYC).", "r²SCAN+rVV10 force constants in VASP, 4 runs (97 to 100 atoms): 990 to 1,783 s each on 16 vCPUs (AMD EPYC, Intel Xeon).", "r²SCAN+rVV10 elastic constants in VASP, 6 runs (97 to 100 atoms): 1,698 to 2,386 s each on 16 vCPUs (AMD EPYC, Intel Xeon).", "HSE06 levels in VASP, 4 runs (97 to 100 atoms): 141 to 245 s each on 16 vCPUs (AMD EPYC, Intel Xeon).", "r²SCAN optical spectrum in VASP, 4 runs (97 to 100 atoms): 682 to 1,689 s each on 16 vCPUs (AMD EPYC, Intel Xeon).", "melt and quench on the learned potential PET-MAD-S 1.6 (with VASP's single points, to correct its pressure), 2 runs (100 atoms): 8,815 to 9,581 s each on 4 vCPUs (AMD EPYC)."]}